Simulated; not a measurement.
{"property": "capture of carriers at a defect's level", "host": "β-Si₃N₄", "formula": "Si3N4", "space_group": "P6_3/m", "defect": "C on a site of N next to P on a site of Si", "symbol": "C_N–P_Si", "level": "(+2/+1)", "lies_on": "site 1 of N's 2 kinds (3 Si at a mean 1.73 Å in the crystal)", "series": ["Capture at the levels of C_N–P_Si in β-Si₃N₄", "Capture at the (+2/+1) level of C_N in β-Si₃N₄, alone and with a neighbouring defect", "Capture at the (+2/+1) level of P_Si in β-Si₃N₄, alone and with a neighbouring defect"], "method": "Every value is calculated by DFT, and not measured, in our plane-wave PAW DFT code. Each is under its method's name: the screened hybrid HSE06; DD-r²SCAN, which is r²SCAN with a share of 1/ε∞ = 0.248 of unscreened exact exchange; the middle-range hybrid HISS; or plain r²SCAN, whose gap is too narrow. The cell has 168 sites, on r²SCAN's lattice, with one mean-value k-point and smooth cutoffs centred on 480 eV (HSE06 and HISS) and 510 eV (DD-r²SCAN and r²SCAN). Each charge's start came from a search of many sites, shapes and spins in r²SCAN and HSE06, on an earlier build. HSE06 relaxed those starts. To find two states that a downhill path joins, one charge's structure is then given the other charge and relaxed. Each method relaxed both states at those spins, and followed each along the line through the minima, with closed shells kept unpolarised. Lower electronic states were searched for at both minima's structures, and not at the other points. The points take a looser SCF tolerance than the default, which moved a test's energy by under 0.2 meV. Where the carrier leaves its orbital on the defect, the difference of the two curves is extended as a straight line. Levels have Kumagai and Oba's correction (Phys. Rev. B 89, 195205), and count from that method's own band edges. The ions beyond the cell are added, as a second vibration that a point charge displaces, to the relaxation energies, Huang–Rhys factors, light, barriers and cross-sections. Cross-sections follow Alkauskas, Yan and Van de Walle (Phys. Rev. B 90, 075202), on each method's anharmonic curves. All take HSE06's electron–phonon coupling with the bands within 26 meV of the edge, uncorrected for the cell's charge, and a point charge's Sommerfeld factor at HSE06's harmonic mean mass. That analysis is by our own code. There is no spin–orbit coupling, dispersion term, vibrational entropy or narrowing of the gap by vibrations.", "lab_check": {"result": "This kind missed most of the marks that were set before it was compared with measurements. Only its levels passed. The figures are HSE06's, mostly for Si, Ge and GaN, and no gate oxide or silicon nitride was checked.", "levels": "Passed in HSE06 and DD-r²SCAN, and missed in the other two. 55 of 57 were found, and missed by 0.13 eV on average (10% of the gap), and by up to 0.67. DD-r²SCAN's missed by 0.13, HISS's by 0.18 and r²SCAN's by 0.28. Differences within a host missed by 0.14 eV, which is 90% of their mean size, though those over 0.2 eV had the right sign in 93% of pairs. The only three in oxides (Ga₂O₃ and ZnO) were all about 0.4 eV too shallow (34 to 71% of their depth). HSE06's gaps of GaN and AlN are 8% too narrow, and the other hybrids' 5 to 16% too wide. Oxides' gaps may be further off.", "relaxation_energies": "Missed. 20 were too large by 0.17 eV on average (53% of the measured mean), as an offset and not a factor, and the other hybrids' were larger still. In GaN about 0.07 eV of that comes from how the measured ones are defined. Changes within a host were good to 28%, and those over 0.1 eV had the right sign in 96% of pairs. Ten phonon energies were 37% too low, largely as they leave out the ions beyond the cell.", "light": "Missed. All 16 energies were too low, by 0.45 eV on average (17%; DD-r²SCAN's missed by 12% and HISS's by 11%) and by up to 1.3 in ZnO, though changes over 0.2 eV within a host all had the right sign. Ten widths in GaN were within 11% on average, but their order was unreliable.", "cross_sections": "Missed badly. 30 of 44 got a value. The 16 that release under three times their relaxation energy were off by a median factor of 10, and by up to 10⁵. The other 14 were off by a median factor of about 6,000, and by up to 10¹⁰ or more, nearly all too low, as were all 7 at attractive centres.", "barriers": "Missed. The cross-sections' own had a value for only 11, which missed by 0.02 eV on average, or as much as their size. Of the 16 classical barriers on the curves, 8 were under 0.1 eV, and the rest were 0.12 to 2.3 eV. So a high barrier or a small cross-section here doesn't show that the real capture is slow."}, "known_error": "A random sample, of 69 levels of 25 defects, was repeated in HSE06 in a cell about twice as large, at one k-point. In gaps over 2 eV the levels moved by 0.3% of the gap on average, the relaxation energies by 1.5% of their mean and the barriers by 5% of theirs. In narrower gaps those were 1.3%, 7% and 27%, the last mostly in a few cases. Cross-sections typically moved under twofold, but at worst by over 10⁵ (in Ge). By the later, fuller set of those repeats, about one in nine distances between the minima, and one in seven Huang–Rhys factors, moved by 10% or more. Searching 26 crossings in all coordinates changed their barriers by about 20% of their mean, and lowered 5 by over 0.1 eV. In a small cell, VASP's HSE06 repeated 172 sums of the two relaxation energies to 0.3% of their mean in the wider gaps, and to 0.5% in the narrower. In one more it ended in another electronic state, and was 55% higher. A barrier that rests on an extended curve is rough. Searching 61 defects again, with three times the random moves, found a lower state at 7 of their 183 stable charges (4%).", "definitions": "Q is the mass-weighted distance along the straight line from the higher charge's minimum (x = 0) to the lower's (x = 1). A charge's relaxation energy is its energy at the other's structure above its own minimum. Its phonon energy is from the cell's curvature along Q about that minimum, and its Huang–Rhys factor counts the phonons in its relaxation. A barrier on the curves is the least classical energy at which the two states meet, with the carrier at its band's edge. Tunnelling or a crossing off the line can make a real activation energy far lower, and a repulsive centre's field adds to it. Marcus's is (released − λ)²/4λ, for the mean relaxation energy λ, where the two are within twofold. A capture is inverted if it releases more than the final charge's relaxation energy. Light's energies are vertical ones, between the level and that band's edge. They're given where they lie in the gap and both charges keep the carrier on the defect, and don't show that it glows. A width is at half height, for a Gaussian. It takes one vibration along the line for all those in the cell, and so is narrower than they would give wherever soft and stiff ones both take part. A cross-section is for direct capture by many phonons alone, into one final structure, and is the coefficient over √(3kT/m), with the density-of-states mass. It leaves out capture through excited or hydrogen-like states, other vibrations, Auger capture and light, so a real one can be far larger. The carrier is taken to be in its band, though many oxides trap holes by themselves. A host's atom between the sites, with an empty site beside it, has sometimes just swung aside by about 1 Å, with its bonds whole. A small v is a vacancy.", "notes_with_values_in_HSE06_unless_they_name_another_method": ["Some of these results are doubtful; see the notes after them."], "band_gap_eV": {"HSE06": 5.77, "DD-r²SCAN": 6.95, "HISS": 6.62, "r²SCAN": 4.99}, "level_above_valence_band_eV": {"HSE06": 0.36, "DD-r²SCAN": 0.61, "HISS": 0.64, "r²SCAN": -0.45}, "distance_between_the_minima_u½Å": {"HSE06": 3.45, "DD-r²SCAN": 3.41, "HISS": 3.48, "r²SCAN": 3.33}, "longest_move_of_an_atom_Å": {"HSE06": 0.62, "DD-r²SCAN": 0.6, "HISS": 0.62, "r²SCAN": 0.59}, "part_of_each_relaxation_energy_from_ions_beyond_the_cell_eV": 0.21, "states": [{"charge": 2, "net_spin_μB": 0, "structure_in_HSE06": "One C lies 0.62 Å from a 3-fold site of N, with 1 N at 1.66 Å, 1 P at 1.85 Å and 2 Si at 1.94 Å. One P lies on a 4-fold site of Si, with 3 N at 1.64 to 1.65 Å and 1 C at 1.85 Å. Those two atoms are 1.85 Å apart.", "relaxation_energy_eV": {"HSE06": 1.24, "DD-r²SCAN": 1.24, "HISS": 1.44, "r²SCAN": 0.6}, "phonon_energy_meV": {"HSE06": 74, "DD-r²SCAN": 69, "HISS": 76, "r²SCAN": 62}, "Huang_Rhys_factor": {"HSE06": 15.0, "DD-r²SCAN": 17.0, "HISS": 18.0, "r²SCAN": 8.1}}, {"charge": 1, "net_spin_μB": 1, "structure_in_HSE06": "One C lies on a 3-fold site of N, with 1 P at 1.74 Å and 2 Si at 1.85 Å. One P lies on a 4-fold site of Si, with 3 N at 1.66 Å and 1 C at 1.74 Å. Those two atoms are 1.74 Å apart.", "relaxation_energy_eV": {"HSE06": 3.5, "DD-r²SCAN": 3.77, "HISS": 3.97, "r²SCAN": 3.4}, "phonon_energy_meV": {"HSE06": 44, "DD-r²SCAN": 47, "HISS": 48, "r²SCAN": 45}, "Huang_Rhys_factor": {"HSE06": 76.0, "DD-r²SCAN": 78.0, "HISS": 81.0, "r²SCAN": 73.0}}], "electron_capture": {"reaction": "C_N–P_Si(+2) + e⁻ → C_N–P_Si(+1)", "centre": "attractive", "energy_released_eV": {"HSE06": 5.4, "DD-r²SCAN": 6.34, "HISS": 5.98, "r²SCAN": 5.44}, "barrier_rests_on_an_extended_curve_in": "HSE06, DD-r²SCAN, HISS and r²SCAN", "barrier_on_the_curves_eV": {"HSE06": "0.6 to 2.2, by where the extension begins", "DD-r²SCAN": "1.1 to over 2.5, by where the extension begins", "HISS": "0.5 to 2.4, by where the extension begins"}, "emitted_light_eV": {"HSE06": 1.9, "DD-r²SCAN": 2.57, "HISS": 2.01, "r²SCAN": 2.05}, "its_width_at_0_K_eV": {"DD-r²SCAN": 0.87, "r²SCAN": 0.86}, "doubts_on_the_cross_section": "The coupling was taken at a minimum beyond the stretch over which the curves follow one orbital, so it may be another orbital's. An attractive centre often captures much faster through its hydrogen-like states.", "direct_multiphonon_cross_section_at_300_K_cm²": {"r²SCAN": 4e-19}, "in_HSE06": {"coupling_eV_per_u½Å": 0.044, "coupling_taken_at": "C_N–P_Si(+2)", "Sommerfeld_factor_at_300_K": 29.0}}, "hole_capture": {"reaction": "C_N–P_Si(+1) + h⁺ → C_N–P_Si(+2)", "centre": "repulsive", "energy_released_eV": {"HSE06": 0.36, "DD-r²SCAN": 0.61, "HISS": 0.64, "r²SCAN": -0.45}, "absorbed_light_that_frees_the_carrier_eV": {"HSE06": 3.87, "DD-r²SCAN": 4.38, "HISS": 4.61, "r²SCAN": 2.94}, "direct_multiphonon_cross_section_at_300_K_cm²": {"HSE06": 1.6e-24, "DD-r²SCAN": 7.8e-22, "HISS": 4.2e-23, "r²SCAN": "under 1e-24"}, "its_range_among_the_hybrids_in_decades": 2.7, "in_HSE06": {"coupling_eV_per_u½Å": 0.084, "coupling_taken_at": "C_N–P_Si(+1)", "Sommerfeld_factor_at_300_K": 0.00019, "coefficient_at_300_K_cm³_per_s": 1.9e-17, "cross_section_cm²": {"150 K": "under 1e-24", "450 K": 4.4e-22}}}, "agreement_between_methods": {"the_level_lies": {"in the gap's lower half": "HSE06, DD-r²SCAN and HISS", "outside the gap": "r²SCAN"}, "the_electron's_capture_is": {"inverted": "HSE06, DD-r²SCAN, HISS and r²SCAN"}, "the_hole's_capture_is": {"not inverted": "HSE06, DD-r²SCAN, HISS and r²SCAN"}, "range_of_λ_among_the_hybrids_as_percent_of_its_mean": 13}, "atoms_in_HSE06": {"orbital_that_takes_the_carrier": "By Löwdin's projections at x = 0.5 and one k-point, which can make like atoms differ, it has 52% on C1 (mostly p) and 23% on N4 (mostly p), and 2% on the half of the atoms that is furthest from the defect.", "bonds_and_near_distances_that_change_most_Å_from_+2_to_+1": ["N4–C1 1.657 → 2.819", "Si5–N4 1.927 → 1.747", "Si4–N4 1.922 → 1.746", "Si3–N4 1.879 → 1.729", "C1–P1 1.855 → 1.744", "Si2–C1 1.938 → 1.846"], "columns": "atom | place at x = 0, in Å from the defect's middle | move to x = 1, in Å | moments at x = 0 and 1, in μB | Bader charges likewise", "nearest_atoms": ["C1 | -0.81 -0.36 0.27 | 0.01 0.01 -0.62 | 0.00 0.55 | -1.58 -2.14", "P1 | 0.81 0.36 -0.27 | -0.02 -0.01 -0.09 | 0.00 0.08 | 3.29 3.44", "N1 | 1.70 -0.05 1.05 | -0.11 -0.05 -0.02 | 0.00 0.02 | -2.31 -2.30", "N2 | 0.59 2.00 -0.34 | 0.02 0.00 -0.01 | 0.00 0.00 | -2.31 -2.32", "N3 | 1.51 -0.13 -1.68 | 0.07 0.03 -0.06 | 0.00 0.02 | -2.28 -2.30", "N4 | -0.83 -0.37 1.92 | -0.03 -0.01 0.55 | 0.00 0.06 | -1.90 -2.35", "Si1 | -1.05 -2.20 -0.30 | 0.00 0.01 -0.05 | 0.00 0.05 | 3.12 3.14", "Si2 | -2.32 0.71 -0.30 | 0.01 0.00 -0.05 | 0.00 0.05 | 3.12 3.14", "Si3 | 0.80 0.35 2.49 | -0.08 -0.04 0.05 | 0.00 0.01 | 3.16 3.19", "Si4 | -1.06 -2.20 2.48 | 0.00 0.08 0.06 | 0.00 0.01 | 3.15 3.19", "Si5 | -2.32 0.72 2.48 | 0.07 -0.05 0.06 | 0.00 0.01 | 3.15 3.19", "N5 | -0.87 -0.39 -3.12 | 0.00 0.00 -0.04 | 0.00 0.06 | -2.38 -2.35"]}, "curves_in_HSE06": {"columns": "x | Q in u½Å | the cell's energy in eV above its own minimum, of C_N–P_Si(+2) | of C_N–P_Si(+1). Brackets mark a point that the curve leaves out, as one charge's electrons are changing their state there or before it, and a dash one that wasn't obtained.", "points": ["-0.39 | -1.36 | 2.690 | –", "-0.32 | -1.11 | 1.463 | (5.550)", "-0.23 | -0.81 | 0.617 | (4.643)", "-0.19 | -0.67 | 0.382 | (4.354)", "0.00 | 0.00 | 0.000 | (3.296)", "0.17 | 0.58 | 0.125 | 2.303", "0.33 | 1.15 | 0.359 | 1.405", "0.50 | 1.73 | 0.590 | 0.748", "0.67 | 2.30 | 0.775 | 0.319", "0.83 | 2.88 | 0.909 | 0.078", "1.00 | 3.45 | 1.029 | 0.000", "1.22 | 4.22 | 1.249 | 0.136", "1.47 | 5.07 | 1.668 | 0.598", "1.72 | 5.93 | 2.332 | 1.403", "1.97 | 6.82 | 3.294 | 2.611"]}, "host_crystal": {"primitive_cell_Å": ["0.0000 0.0000 -2.9061", "3.8027 -6.5865 0.0000", "-7.6055 0.0000 0.0000"], "supercell_matrix": [[0, 2, 1], [0, 1, -1], [-4, -1, 0]], "nearest_image_Å": 13.2, "means_over_directions_in_r²SCAN": {"optical_permittivity": 4.02, "static_permittivity": 7.75, "mean_longitudinal_optical_phonon_meV": 130}, "masses_of_one_band_and_valley_in_HSE06": {"electron": {"density_of_states": 0.71, "harmonic_mean": 0.47}, "hole": {"density_of_states": 1.0, "harmonic_mean": 0.96}}}, "notes_on_the_results": {"notes_with_values_in_HSE06_unless_they_name_another_method": ["At the other charge's structure C_N–P_Si(+2) has a lower electronic state than the one whose values are given: by 0.07 eV in HSE06 (net spin 0 μB), 0.09 eV in DD-r²SCAN (net spin 0 μB) and 0.17 eV in r²SCAN (net spin 0 μB).", "In the search for starts this pair at +2 lay above its separated parts at every Fermi level, so there it isn't bound, and would last only while they can't move.", "In HSE06, DD-r²SCAN and HISS the range of the electron's barrier includes an extension from a point at which two orbitals seem to mix, which tends to be too high.", "In HSE06 the curves leave out one or more points at or between the minima, from where the energy or slope breaks from their trend, so barriers beyond that are less sure.", "In HSE06, DD-r²SCAN and HISS an atom moves by over 0.6 Å, so one straight vibration describes the change only roughly.", "In HISS the carrier changes its orbital on the defect between the minima. The curves keep to one orbital, so barriers beyond that change are less sure.", "In r²SCAN the level lies outside the gap, so one of the two charges would give up its carrier to a band.", "In r²SCAN the relaxation energy of C_N–P_Si(+2) is from a calculated point that the curves leave out, where the carrier has partly spread. The extended curve passes above it, at 1.12 eV, since the spreading lowers that point and the extension can overshoot."]}, "run_times": ["HSE06 relaxation and search for lower electronic states in our DFT code, 3 runs (168 atoms): 16 to 21 s each on one H100.", "HSE06 in our DFT code: both charges' relaxations, the points of both curves, and the searches for lower electronic states (168 atoms): 192 s on one H100.", "HSE06 relaxation of the perfect supercell, and band edges in the primitive cell, in our DFT code (168 atoms): 27 s on one H200.", "HSE06 electron–phonon couplings with the band edges in our DFT code (168 atoms): 99 s on one H100.", "DD-r²SCAN in our DFT code: both charges' relaxations, the points of both curves, and the searches for lower electronic states (168 atoms): 161 s on one H100.", "DD-r²SCAN relaxation of the perfect supercell, and band edges in the primitive cell, in our DFT code (168 atoms): 17 s on one H200.", "HISS in our DFT code: both charges' relaxations, the points of both curves, and the searches for lower electronic states (168 atoms): 258 s on one H100.", "HISS relaxation of the perfect supercell, and band edges in the primitive cell, in our DFT code (168 atoms): 37 s on one H200.", "r²SCAN in our DFT code: both charges' relaxations, the points of both curves, and the searches for lower electronic states (168 atoms): 591 s on 32 vCPUs (AMD EPYC 9755).", "r²SCAN relaxation of the perfect supercell, and band edges in the primitive cell, in our DFT code (168 atoms): 12 s on 32 vCPUs (AMD EPYC)."]}